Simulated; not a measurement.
{"formula": "Sc3NbPd12", "space_group": "P4/mmm", "property": "orbital make-up of the electronic states", "method": {"name": "r²SCAN, with Löwdin's projections of the states", "program": "our DFT code", "known_error": "In our tests on 61 crystals, our DFT code and VASP agreed within 0.05 eV on a centre and 1 point on a share nine times in ten, but another choice of orbitals often changes a share by 10 to 60% of itself, and typically moves a centre by 0.1 eV, or by 0.3 for an early metal's d and 0.7 for a metal's p."}, "notes": ["Our DFT code projects the states on free atoms' orbitals, made orthogonal by Löwdin's method, and our own script averages over energy, so counts and shares are approximate.", "A shell's centre is the mean energy of the middle 80% of its filled states, over all its element's atoms, and its marks are the means around their 10% and 90% points. Its count includes its share of the bonds, so a formally empty shell has one too.", "Energies are from the Fermi level, and states are counted down to −12 eV, or −17 for Sc 3d and Nb 4d. A shell may have gaps between its marks, so its centre is a mean and needn't be a level. Weight in a distant band can pull a mark far out, and the centre too.", "Densities of states are of both spins, and are converged to about 5%, except beside narrow peaks and in dips. Those at the Fermi level are averaged over about 0.1 eV, so beside a steep edge they take in its tail.", "The rest of the states lies in shells that aren't named, such as most elements' outer s, or in no orbital, as between the atoms. Most metals' empty p shells aren't projected on, so their neighbours' counts and shares take in part of that weight.", "The d shell of Sc is wide enough to take in part of the neighbours' states, so its weight in the filled states and at the Fermi level can be too high."], "structure": {"cell": {"a": 3.958, "c": 15.899}, "sites": [["Sc", "1a", 0, 0, 0], ["Sc", "2g", 0, 0, 0.2468], ["Nb", "1b", 0, 0, 0.5], ["Pd", "1c", 0.5, 0.5, 0], ["Pd", "1d", 0.5, 0.5, 0.5], ["Pd", "2h", 0.5, 0.5, 0.2534], ["Pd", "4i", 0, 0.5, 0.1264], ["Pd", "4i", 0, 0.5, 0.3801]], "relaxed_in": "r²SCAN", "starting_structure": "a calculated one from the Alexandria database"}, "values": {"filled_shells": {"Sc 3d": {"electrons_per_atom": 1.7, "centre_eV": -2.62, "lower_mark_eV": -4.6, "upper_mark_eV": -0.5}, "Nb 4d": {"electrons_per_atom": 4.0, "centre_eV": -3.3, "lower_mark_eV": -5.4, "upper_mark_eV": -0.6}, "Pd 4d": {"electrons_per_atom": 9.3, "centre_eV": -2.97, "lower_mark_eV": -4.7, "upper_mark_eV": -1.1}}, "states_at_the_fermi_level_per_eV_per_atom": 0.26, "mean_states_per_eV_per_atom_in_ranges_from_the_fermi_level": {"−1.5 to 0 eV": 0.89, "−0.3 to 0 eV": 0.49, "0 to 0.3 eV": 0.18, "0 to 1.5 eV": 0.42}, "shares_at_the_fermi_level_percent": {"Pd 4d": 37, "Sc 3d": 19, "Nb 4d": 10, "the rest": 34}, "states_at_the_fermi_level_per_eV_per_atom_of_its_element": {"Sc 3d": 0.26, "Nb 4d": 0.43, "Pd 4d": 0.13}}, "ground_state": {"method": "r²SCAN", "program": "our DFT code", "energy_above_hull_meV_per_atom": 0, "magnetic_order": "none"}, "notes_on_the_results": {"notes": ["Within 1.5 eV of the Fermi level the density of states, per eV and atom and averaged over about 0.1 eV, is highest (1.27) at the lower end of that range. Within 1.5 eV of the Fermi level it is lowest (0.13) at +0.30 eV."]}, "run_times": {"this_property": ["Our DFT code, r²SCAN single point with density of states (16 atoms, 243 k-points, 1,445-point k-mesh for the density of states): 35 s on 16 vCPUs (AMD EPYC)."]}}